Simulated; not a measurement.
{"formula": "Mn2Pt5In", "space_group": "Pbam", "property": "magnetic ground state among collinear orders", "method": {"name": "r²SCAN", "program": "dft", "known_error": "On metals of V to Ni other than oxides and halides in our tests, it told rightly whether a magnet has a net moment or is an antiferromagnet in 82 of 96, made strong magnets' net moments 14% too large on average, and gave moments to 13 of 22 that have no magnetic order. Its competing phases and elements may have used any of our builds. Put on one zero, their energies agreed within 0.13 meV per atom in nine of ten, but about one magnetic run in fifty ended in another state."}, "notes": ["The moments are spins alone, and a site's is that within a sphere whose radius is about 0.4 of its atom's shortest bond.", "A label such as Pt1 counts that element's sites, in the structure's order.", "The values with spin–orbit coupling rest on a further run, with no atom moved and the spins started along c. All the others leave it out.", "The polarisation is averaged over about 0.1 eV.", "Moments that are too large can reverse the polarisation's sign, as they do in iron.", "In our tests r²SCAN made most magnetic metals' net moments too large, a few by over half. A weak moment can be several times too large, and even a large one may not be real."], "caution": "Some of these results are doubtful; see the notes after them.", "values": {"magnetic_order": "ferromagnetic", "kind_of_order_is_decided_in_this_method": false, "net_moment_μB_per_formula_unit": 9.27, "magnetisation_T": 0.87, "site_moments_μB": {"Mn": 4.13, "Pt1": 0.19, "Pt2": 0.19, "Pt3": 0.22, "In": -0.04}, "spin_polarisation_at_fermi_level_percent": 34, "with_spin_orbit": {"sizes_of_spin_moments_μB": {"Mn": 4.11, "Pt": 0.19}, "net_spin_moment_μB_per_formula_unit": 9.2}, "without_it_on_the_same_k_points": {"sizes_of_spin_moments_μB": {"Mn": 4.12, "Pt": 0.2}, "net_spin_moment_μB_per_formula_unit": 9.27}, "list_of_orders": [{"order": "parallel spins", "energy_meV_per_magnetic_atom": 0}, {"order": "spins opposed in none of the Mn–Mn pairs at 3.77 Å, none at 3.84 Å and all at 4.03 Å", "energy_meV_per_magnetic_atom": 4.6}, {"order": "spins opposed in half of the Mn–Mn pairs at 3.77 Å, all at 3.84 Å and none at 4.03 Å", "energy_meV_per_magnetic_atom": 10.4}, {"order": "spins opposed in half of the Mn–Mn pairs at 3.77 Å, none at 3.84 Å and all at 4.03 Å", "energy_meV_per_magnetic_atom": 13.8}, {"order": "spins opposed in all of the Mn–Mn pairs at 3.77 Å, none at 3.84 Å and none at 4.03 Å", "energy_meV_per_magnetic_atom": 20}]}, "structure": {"cell": {"a": 5.585, "b": 11.083, "c": 4.034}, "sites": [["Mn", "4g", 0.2137, 0.1359, 0], ["Pt", "2b", 0, 0, 0.5], ["Pt", "4g", 0.2322, 0.38, 0], ["Pt", "4h", 0.0299, 0.7481, 0.5], ["In", "2d", 0, 0.5, 0.5]], "relaxed_in": "r²SCAN", "starting_structure": "a calculated one from the Alexandria database"}, "ground_state": {"method": "r²SCAN", "program": "dft", "energy_above_hull_meV_per_atom": 15}, "notes_on_the_results": {"notes": ["By their coarse meshes of k-points, the list's energies can be several meV off.", "The magnetic order is undecided, since the lowest states are too close to rank with confidence. One of them has opposed spins and no net moment, and the values are for another.", "This is the lowest state found from 15 collinear starts. The list's distances and energies, per Mn, are from rougher runs with fewer k-points, on the structure relaxed from parallel spins. With the two compared states relaxed and with the full k-points, the best other state lies 1.9 meV per Mn higher. The list leaves out further states, from +18.9 up."]}}